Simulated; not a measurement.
{"material": "amorphous Zr₀.₆Nd₀.₄O₁.₈ on GaN", "family": "amorphous insulators on GaN and silicon carbide", "design": {"channel": "GaN", "host": "Zr", "guest": "Nd", "share": 0.4, "nitrogen": 0}, "what": "one periodic stack of amorphous Zr₀.₆Nd₀.₄O₁.₈ and GaN(0001), with two interfaces", "formula": "Ga120Nd14Zr21H18N120O72", "method": "Quenched from the melt with the learned potential PET-MAD, and partly relaxed in r²SCAN (our DFT code) with the channel's inner planes held. The barriers use this stack's line-up, HSE06 edges for the channel, and dielectric-dependent PBE0 edges for the vibrating glass. The channel is two mirrored halves, whose backs are capped with hydrogen and face each other across a gap.", "check_against_measurements": {"summary": "Barriers for holes were compared with 18 photoemission values from three groups, mostly of simple oxides on GaN. A change of insulator within one group's values was 0.63 eV off, against 1.03 eV for predicting no change, but among the metal oxides alone it was hardly better than predicting no change. Barriers for electrons failed the same check (1.6 eV off, no better than no change), and oxynitrides, the interface's own dipole and the other properties are unchecked.", "properties": {"barrier for holes": {"bar": "missed, with an error in a change of 0.63 eV, where 0.5 was allowed and predicting no change gives 1.03", "least_change_taken_as_resolved": "0.65 eV"}}, "failed": {"barrier for electrons": "an error in a change of 1.63 eV, against a bar of 0.50 and 1.60 for predicting no change"}}, "known_limit": "Against 12 measured cases on GaN and SiC, ten of this method's conduction edges were within about 0.8 eV, as often high as low. MgO's was about 3 eV too low, and that of an oxide of Al and Ti 1.5 eV too high. So a change in the barrier for electrons between insulators was no better than predicting none. Where our DFT code holds a lanthanide's 4f shell in the core, it uses pslibrary's PAW files with an added f projector. That projector was set by agreement with VASP, so a repeat in VASP isn't wholly independent.", "caveats": ["The learned potential treated Nd as La. DFT has Nd with its 4f shell in the core, so the edges leave out any 4f levels.", "By our own rule, a cell is partly crystallised if its cations' strongest Bragg peak is over half a perfect crystal's. Glassy ones have 0.15 to 0.4 of it, and some lie between.", "The hybrid's gaps of these glasses can miss those of real films by about 2 eV either way. Silica's is 9.9 eV against a measured 8.9 (Afanas'ev and Stesmans, 2000), and MgO's barriers on GaN are 2.3 eV for holes and 0.1 for electrons, against a measured 1.2 and 2.8 (Supardan and colleagues, 2019)."], "against_photoemission": "This very pair wasn't compared. In the check's ZrO₂ on GaN, the insulator's conduction edge over the channel's valence edge is 0.32 eV below one group's measured value, and the barrier for holes is 0.75 eV above one group's measured value. This design may miss by another amount.", "quench_ps": 13.8, "partly_crystallised": false, "strongest_bragg_peak_of_the_cations": 0.383, "barriers_ev": {"electrons": 1.502, "holes": 0.918}, "r2scan_gap_at_one_k_point_ev": 2.391, "largest_force_left_ev_angstrom": 0.035, "structure_from_learned_potential": {"lattice_angstrom": [[9.567, 5.524, 0.0], [-9.567, 5.524, 0.0], [0.0, 0.0, 45.414]], "sites_fractional": [["Ga", 0.9958, 0.4999, 0.6179], ["Ga", 0.1663, 0.8336, 0.62], ["Ga", 0.0039, 0.0028, 0.6181], ["Ga", 0.1661, 0.3305, 0.6205], ["Ga", 0.3237, 0.6602, 0.6169], ["Ga", 0.3329, 0.1627, 0.6194], ["Ga", 0.4974, 0.5052, 0.6156], ["Ga", 0.6731, 0.8356, 0.6157], ["Ga", 0.4959, 0.9906, 0.6177], ["Ga", 0.6622, 0.332, 0.6166], ["Ga", 0.8283, 0.664, 0.6171], ["Ga", 0.8285, 0.1681, 0.6165], ["N", 0.1613, 0.6675, 0.6037], ["N", 0.3314, 0.9969, 0.6042], ["N", 0.1702, 0.1688, 0.6045], ["N", 0.3262, 0.4954, 0.6033], ["N", 0.498, 0.8252, 0.6037], ["N", 0.4953, 0.3332, 0.6043], ["N", 0.6676, 0.6678, 0.602], ["N", 0.8381, 0.0058, 0.603], ["N", 0.6594, 0.1627, 0.6036], ["N", 0.83, 0.4974, 0.6031], ["N", 0.999, 0.8328, 0.605], ["N", 0.0003, 0.3338, 0.605], ["Ga", 0.1658, 0.6674, 0.5607], ["Ga", 0.3326, 0.9994, 0.5611], ["Ga", 0.1676, 0.1676, 0.5613], ["Ga", 0.3317, 0.4989, 0.5605], ["Ga", 0.4996, 0.8321, 0.5606], ["Ga", 0.4988, 0.3327, 0.5609], ["Ga", 0.6672, 0.6669, 0.5597], ["Ga", 0.8346, 0.001, 0.5603], ["Ga", 0.6654, 0.1659, 0.5604], ["Ga", 0.8332, 0.4998, 0.5604], ["Ga", 0.0004, 0.8335, 0.5613], ["Ga", 0.0011, 0.3337, 0.5612], ["N", 0.0, 0.5, 0.5465], ["N", 0.1667, 0.8333, 0.5465], ["N", 0.0, 0.0, 0.5465], ["N", 0.1667, 0.3333, 0.5465], ["N", 0.3333, 0.6667, 0.5465], ["N", 0.3333, 0.1667, 0.5465], ["N", 0.5, 0.5, 0.5465], ["N", 0.6667, 0.8333, 0.5465], ["N", 0.5, 0.0, 0.5465], ["N", 0.6667, 0.3333, 0.5465], ["N", 0.8333, 0.6667, 0.5465], ["N", 0.8333, 0.1667, 0.5465], ["Ga", 0.0, 0.5, 0.5034], ["Ga", 0.1667, 0.8333, 0.5034], ["Ga", 0.0, 0.0, 0.5034], ["Ga", 0.1667, 0.3333, 0.5034], ["Ga", 0.3333, 0.6667, 0.5034], ["Ga", 0.3333, 0.1667, 0.5034], ["Ga", 0.5, 0.5, 0.5034], ["Ga", 0.6667, 0.8333, 0.5034], ["Ga", 0.5, 0.0, 0.5034], ["Ga", 0.6667, 0.3333, 0.5034], ["Ga", 0.8333, 0.6667, 0.5034], ["Ga", 0.8333, 0.1667, 0.5034], ["N", 0.1667, 0.6667, 0.4893], ["N", 0.3333, 1.0, 0.4893], ["N", 0.1667, 0.1667, 0.4893], ["N", 0.3333, 0.5, 0.4893], ["N", 0.5, 0.8333, 0.4893], ["N", 0.5, 0.3333, 0.4893], ["N", 0.6667, 0.6667, 0.4893], ["N", 0.8333, 1.0, 0.4893], ["N", 0.6667, 0.1667, 0.4893], ["N", 0.8333, 0.5, 0.4893], ["N", 0.0, 0.8333, 0.4893], ["N", 1.0, 0.3333, 0.4893], ["Ga", 0.1667, 0.6667, 0.4462], ["Ga", 0.3333, 1.0, 0.4462], ["Ga", 0.1667, 0.1667, 0.4462], ["Ga", 0.3333, 0.5, 0.4462], ["Ga", 0.5, 0.8333, 0.4462], ["Ga", 0.5, 0.3333, 0.4462], ["Ga", 0.6667, 0.6667, 0.4462], ["Ga", 0.8333, 1.0, 0.4462], ["Ga", 0.6667, 0.1667, 0.4462], ["Ga", 0.8333, 0.5, 0.4462], ["Ga", 0.0, 0.8333, 0.4462], ["Ga", 1.0, 0.3333, 0.4462], ["N", 0.0, 0.5, 0.4322], ["N", 0.1667, 0.8333, 0.4322], ["N", 0.0, 0.0, 0.4322], ["N", 0.1667, 0.3333, 0.4322], ["N", 0.3333, 0.6667, 0.4322], ["N", 0.3333, 0.1667, 0.4322], ["N", 0.5, 0.5, 0.4322], ["N", 0.6667, 0.8333, 0.4322], ["N", 0.5, 0.0, 0.4322], ["N", 0.6667, 0.3333, 0.4322], ["N", 0.8333, 0.6667, 0.4322], ["N", 0.8333, 0.1667, 0.4322], ["Ga", 0.0, 0.5, 0.3891], ["Ga", 0.1667, 0.8333, 0.3891], ["Ga", 0.0, 0.0, 0.3891], ["Ga", 0.1667, 0.3333, 0.3891], ["Ga", 0.3333, 0.6667, 0.3891], ["Ga", 0.3333, 0.1667, 0.3891], ["Ga", 0.5, 0.5, 0.3891], ["Ga", 0.6667, 0.8333, 0.3891], ["Ga", 0.5, 0.0, 0.3891], ["Ga", 0.6667, 0.3333, 0.3891], ["Ga", 0.8333, 0.6667, 0.3891], ["Ga", 0.8333, 0.1667, 0.3891], ["N", 0.1667, 0.6667, 0.375], ["N", 0.3333, 1.0, 0.375], ["N", 0.1667, 0.1667, 0.375], ["N", 0.3333, 0.5, 0.375], ["N", 0.5, 0.8333, 0.375], ["N", 0.5, 0.3333, 0.375], ["N", 0.6667, 0.6667, 0.375], ["N", 0.8333, 1.0, 0.375], ["N", 0.6667, 0.1667, 0.375], ["N", 0.8333, 0.5, 0.375], ["N", 0.0, 0.8333, 0.375], ["N", 1.0, 0.3333, 0.375], ["H", 0.3333, 1.0, 0.3525], ["H", 0.1667, 0.1667, 0.3525], ["H", 0.3333, 0.5, 0.3525], ["H", 0.5, 0.8333, 0.3525], ["H", 0.6667, 0.6667, 0.3525], ["H", 0.6667, 0.1667, 0.3525], ["H", 0.8333, 0.5, 0.3525], ["H", 0.0, 0.8333, 0.3525], ["H", 1.0, 0.3333, 0.3525], ["Ga", 0.0011, 0.5033, 0.0097], ["Ga", 0.1747, 0.8362, 0.9988], ["Ga", 0.0007, 0.0078, 0.0007], ["Ga", 0.1726, 0.3327, 0.0023], ["Ga", 0.3323, 0.6617, 0.0001], ["Ga", 0.3353, 0.1647, 0.0011], ["Ga", 0.5064, 0.5032, 0.9989], ["Ga", 0.6759, 0.8429, 0.9983], ["Ga", 0.5023, 0.9979, 0.9999], ["Ga", 0.6656, 0.3324, 0.997], ["Ga", 0.8411, 0.6753, 0.9981], ["Ga", 0.8376, 0.175, 0.9993], ["N", 0.1698, 0.669, 0.0152], ["N", 0.3379, 0.0005, 0.0146], ["N", 0.1701, 0.1666, 0.0154], ["N", 0.3396, 0.5001, 0.0146], ["N", 0.5016, 0.8299, 0.0133], ["N", 0.5037, 0.3357, 0.0135], ["N", 0.6722, 0.6719, 0.0122], ["N", 0.8351, 0.008, 0.0149], ["N", 0.6687, 0.1701, 0.0132], ["N", 0.8317, 0.5016, 0.013], ["N", 0.0059, 0.8392, 0.0132], ["N", 0.0064, 0.3378, 0.0151], ["Ga", 0.1697, 0.6698, 0.0584], ["Ga", 0.3341, 0.0001, 0.0572], ["Ga", 0.1671, 0.1659, 0.0579], ["Ga", 0.335, 0.5004, 0.0573], ["Ga", 0.501, 0.8332, 0.0566], ["Ga", 0.5005, 0.3338, 0.0567], ["Ga", 0.6671, 0.6678, 0.0562], ["Ga", 0.8331, 0.0005, 0.0573], ["Ga", 0.6667, 0.1672, 0.0564], ["Ga", 0.8298, 0.4999, 0.0576], ["Ga", 0.0011, 0.8343, 0.0564], ["Ga", 0.0004, 0.3313, 0.0585], ["N", 0.0, 0.5, 0.0713], ["N", 0.1667, 0.8333, 0.0713], ["N", 0.0, 0.0, 0.0713], ["N", 0.1667, 0.3333, 0.0713], ["N", 0.3333, 0.6667, 0.0713], ["N", 0.3333, 0.1667, 0.0713], ["N", 0.5, 0.5, 0.0713], ["N", 0.6667, 0.8333, 0.0713], ["N", 0.5, 0.0, 0.0713], ["N", 0.6667, 0.3333, 0.0713], ["N", 0.8333, 0.6667, 0.0713], ["N", 0.8333, 0.1667, 0.0713], ["Ga", 0.0, 0.5, 0.1144], ["Ga", 0.1667, 0.8333, 0.1144], ["Ga", 0.0, 0.0, 0.1144], ["Ga", 0.1667, 0.3333, 0.1144], ["Ga", 0.3333, 0.6667, 0.1144], ["Ga", 0.3333, 0.1667, 0.1144], ["Ga", 0.5, 0.5, 0.1144], ["Ga", 0.6667, 0.8333, 0.1144], ["Ga", 0.5, 0.0, 0.1144], ["Ga", 0.6667, 0.3333, 0.1144], ["Ga", 0.8333, 0.6667, 0.1144], ["Ga", 0.8333, 0.1667, 0.1144], ["N", 0.1667, 0.6667, 0.1285], ["N", 0.3333, 1.0, 0.1285], ["N", 0.1667, 0.1667, 0.1285], ["N", 0.3333, 0.5, 0.1285], ["N", 0.5, 0.8333, 0.1285], ["N", 0.5, 0.3333, 0.1285], ["N", 0.6667, 0.6667, 0.1285], ["N", 0.8333, 1.0, 0.1285], ["N", 0.6667, 0.1667, 0.1285], ["N", 0.8333, 0.5, 0.1285], ["N", 0.0, 0.8333, 0.1285], ["N", 1.0, 0.3333, 0.1285], ["Ga", 0.1667, 0.6667, 0.1716], ["Ga", 0.3333, 1.0, 0.1716], ["Ga", 0.1667, 0.1667, 0.1716], ["Ga", 0.3333, 0.5, 0.1716], ["Ga", 0.5, 0.8333, 0.1716], ["Ga", 0.5, 0.3333, 0.1716], ["Ga", 0.6667, 0.6667, 0.1716], ["Ga", 0.8333, 1.0, 0.1716], ["Ga", 0.6667, 0.1667, 0.1716], ["Ga", 0.8333, 0.5, 0.1716], ["Ga", 0.0, 0.8333, 0.1716], ["Ga", 1.0, 0.3333, 0.1716], ["N", 0.0, 0.5, 0.1857], ["N", 0.1667, 0.8333, 0.1857], ["N", 0.0, 0.0, 0.1857], ["N", 0.1667, 0.3333, 0.1857], ["N", 0.3333, 0.6667, 0.1857], ["N", 0.3333, 0.1667, 0.1857], ["N", 0.5, 0.5, 0.1857], ["N", 0.6667, 0.8333, 0.1857], ["N", 0.5, 0.0, 0.1857], ["N", 0.6667, 0.3333, 0.1857], ["N", 0.8333, 0.6667, 0.1857], ["N", 0.8333, 0.1667, 0.1857], ["Ga", 0.0, 0.5, 0.2288], ["Ga", 0.1667, 0.8333, 0.2288], ["Ga", 0.0, 0.0, 0.2288], ["Ga", 0.1667, 0.3333, 0.2288], ["Ga", 0.3333, 0.6667, 0.2288], ["Ga", 0.3333, 0.1667, 0.2288], ["Ga", 0.5, 0.5, 0.2288], ["Ga", 0.6667, 0.8333, 0.2288], ["Ga", 0.5, 0.0, 0.2288], ["Ga", 0.6667, 0.3333, 0.2288], ["Ga", 0.8333, 0.6667, 0.2288], ["Ga", 0.8333, 0.1667, 0.2288], ["N", 0.1667, 0.6667, 0.2428], ["N", 0.3333, 1.0, 0.2428], ["N", 0.1667, 0.1667, 0.2428], ["N", 0.3333, 0.5, 0.2428], ["N", 0.5, 0.8333, 0.2428], ["N", 0.5, 0.3333, 0.2428], ["N", 0.6667, 0.6667, 0.2428], ["N", 0.8333, 1.0, 0.2428], ["N", 0.6667, 0.1667, 0.2428], ["N", 0.8333, 0.5, 0.2428], ["N", 0.0, 0.8333, 0.2428], ["N", 1.0, 0.3333, 0.2428], ["H", 0.3333, 1.0, 0.2653], ["H", 0.1667, 0.1667, 0.2653], ["H", 0.3333, 0.5, 0.2653], ["H", 0.5, 0.8333, 0.2653], ["H", 0.6667, 0.6667, 0.2653], ["H", 0.6667, 0.1667, 0.2653], ["H", 0.8333, 0.5, 0.2653], ["H", 0.0, 0.8333, 0.2653], ["H", 1.0, 0.3333, 0.2653], ["O", 0.4636, 0.9411, 0.657], ["O", 0.8455, 0.2228, 0.824], ["O", 0.7199, 0.9256, 0.7118], ["Zr", 0.9804, 0.6832, 0.6835], ["O", 0.5563, 0.6888, 0.8937], ["O", 0.7076, 0.862, 0.6556], ["O", 0.3642, 0.8503, 0.7187], ["O", 0.3338, 0.165, 0.9602], ["O", 0.6538, 0.3358, 0.6577], ["O", 0.3042, 0.6282, 0.9606], ["Zr", 0.375, 0.5604, 0.8711], ["Zr", 0.3623, 0.993, 0.6867], ["O", 0.8775, 0.4725, 0.7939], ["O", 0.2084, 0.3034, 0.73], ["Zr", 0.4104, 0.9178, 0.8284], ["O", 0.096, 0.8392, 0.8866], ["Nd", 0.423, 0.4667, 0.7456], ["Nd", 0.5732, 0.9941, 0.749], ["O", 0.3251, 0.1337, 0.6603], ["O", 0.9428, 0.9992, 0.9018], ["O", 0.1596, 0.8286, 0.6622], ["O", 0.5137, 0.5477, 0.6551], ["Nd", 0.7826, 0.607, 0.8141], ["O", 0.6288, 0.3207, 0.8926], ["Zr", 0.1375, 0.4828, 0.6845], ["Zr", 0.6112, 0.4821, 0.6817], ["O", 0.9841, 0.5192, 0.8484], ["O", 0.9685, 0.0382, 0.8399], ["O", 0.8117, 0.6446, 0.7607], ["Zr", 0.8518, 0.065, 0.9333], ["O", 0.8709, 0.2218, 0.96], ["O", 0.481, 0.0599, 0.8602], ["Zr", 0.8806, 0.0588, 0.8011], ["O", 0.3477, 0.2163, 0.9033], ["O", 0.8041, 0.1361, 0.7673], ["Zr", 0.7671, 0.787, 0.7376], ["O", 0.7179, 0.3158, 0.7536], ["O", 0.6855, 0.8978, 0.8141], ["Zr", 0.0075, 0.2405, 0.7438], ["O", 0.7935, 0.4805, 0.7051], ["Nd", 0.4865, 0.7919, 0.9324], ["O", 0.2443, 0.0446, 0.7154], ["Zr", 0.5048, 0.7137, 0.7978], ["O", 0.6975, 0.8795, 0.958], ["Zr", 0.0708, 0.9121, 0.8447], ["O", 0.3894, 0.8201, 0.7814], ["Nd", 0.8224, 0.3123, 0.8728], ["O", 0.0972, 0.7005, 0.7641], ["O", 0.004, 0.0967, 0.7119], ["Zr", 0.8947, 0.5126, 0.7487], ["O", 0.4412, 0.4227, 0.8599], ["O", 0.0784, 0.6092, 0.7115], ["Nd", 0.055, 0.8915, 0.9345], ["O", 0.6572, 0.3371, 0.9559], ["O", 0.5264, 0.0783, 0.7969], ["Zr", 0.4632, 0.2524, 0.8598], ["O", 0.02, 0.0308, 0.6586], ["O", 0.0644, 0.2314, 0.7866], ["O", 0.2104, 0.8182, 0.8385], ["O", 0.583, 0.7652, 0.7559], ["Zr", 0.2108, 0.1857, 0.6928], ["Nd", 0.0993, 0.4579, 0.9344], ["Nd", 0.4973, 0.1345, 0.928], ["O", 0.8978, 0.9433, 0.7662], ["O", 0.5034, 0.9862, 0.9597], ["O", 0.1864, 0.8293, 0.9592], ["O", 0.3074, 0.5728, 0.7149], ["O", 0.3107, 0.5597, 0.7774], ["O", 0.2539, 0.1124, 0.8464], ["Nd", 0.0846, 0.4501, 0.808], ["O", 0.2736, 0.4229, 0.9072], ["Nd", 0.7192, 0.5246, 0.9253], ["O", 0.5717, 0.1237, 0.7041], ["Nd", 0.5004, 0.7455, 0.6834], ["O", 0.0483, 0.4416, 0.755], ["O", 0.2611, 0.6519, 0.8949], ["Zr", 0.2484, 0.6699, 0.7479], ["O", 0.2847, 0.6243, 0.657], ["O", 0.9883, 0.0267, 0.9608], ["O", 0.8572, 0.6848, 0.9575], ["O", 0.5623, 0.5732, 0.7991], ["Nd", 0.0926, 0.9018, 0.758], ["Nd", 0.1333, 0.218, 0.8737], ["O", 0.9655, 0.2595, 0.9026], ["O", 0.6393, 0.3378, 0.83], ["Zr", 0.3367, 0.3325, 0.9389], ["Zr", 0.7519, 0.2819, 0.689], ["O", 0.8043, 0.1661, 0.6578], ["O", 0.8559, 0.7554, 0.8555], ["O", 0.4325, 0.3443, 0.7018], ["O", 0.165, 0.3276, 0.6629], ["O", 0.9884, 0.5024, 0.6591], ["O", 0.9429, 0.7953, 0.7142], ["O", 0.4307, 0.7384, 0.8399], ["O", 0.1925, 0.4249, 0.8491], ["O", 0.179, 0.3241, 0.9617], ["Zr", 0.7135, 0.2608, 0.797], ["Zr", 0.8578, 0.0333, 0.6787], ["O", 0.5088, 0.492, 0.9565], ["O", 0.6173, 0.6231, 0.7116], ["O", 0.8136, 0.6403, 0.6577], ["O", 0.6832, 0.0038, 0.9057], ["Zr", 0.1042, 0.6667, 0.8768], ["Nd", 0.7431, 0.879, 0.8681], ["O", 0.953, 0.5338, 0.907], ["O", 0.9348, 0.3026, 0.7058], ["O", 0.0139, 0.8391, 0.8054]]}, "structure_after_r2scan": {"lattice_angstrom": [[9.567, 5.524, 0.0], [-9.567, 5.524, 0.0], [0.0, 0.0, 45.414]], "sites_fractional": [["Ga", 0.9945, 0.4992, 0.6178], ["Ga", 0.1638, 0.832, 0.6201], ["Ga", 0.0018, 0.0015, 0.6183], ["Ga", 0.1641, 0.3293, 0.621], ["Ga", 0.3225, 0.6595, 0.6173], ["Ga", 0.3308, 0.1613, 0.6201], ["Ga", 0.4954, 0.5041, 0.6162], ["Ga", 0.6694, 0.8333, 0.616], ["Ga", 0.4933, 0.9889, 0.6185], ["Ga", 0.6606, 0.3305, 0.6176], ["Ga", 0.8259, 0.6621, 0.617], ["Ga", 0.8262, 0.1671, 0.6176], ["N", 0.1605, 0.6667, 0.6037], ["N", 0.3296, 0.996, 0.6045], ["N", 0.1687, 0.1678, 0.6047], ["N", 0.3245, 0.4944, 0.6035], ["N", 0.4958, 0.8246, 0.6038], ["N", 0.4941, 0.3322, 0.6048], ["N", 0.6651, 0.6663, 0.6021], ["N", 0.8354, 0.0046, 0.6035], ["N", 0.6576, 0.1615, 0.6042], ["N", 0.8277, 0.4954, 0.6032], ["N", 0.9968, 0.8314, 0.6049], ["N", 0.9981, 0.332, 0.6052], ["Ga", 0.1659, 0.6674, 0.5609], ["Ga", 0.3325, 0.9994, 0.5614], ["Ga", 0.1677, 0.1678, 0.5615], ["Ga", 0.3314, 0.4988, 0.5608], ["Ga", 0.4993, 0.8321, 0.5608], ["Ga", 0.4987, 0.3326, 0.5613], ["Ga", 0.6669, 0.6668, 0.5599], ["Ga", 0.8343, 0.0011, 0.5607], ["Ga", 0.6652, 0.1658, 0.5609], ["Ga", 0.8328, 0.4994, 0.5605], ["Ga", 0.0001, 0.8333, 0.5614], ["Ga", 0.0007, 0.3333, 0.5615], ["N", 0.0, 0.5, 0.5465], ["N", 0.1667, 0.8333, 0.5465], ["N", 0.0, 0.0, 0.5465], ["N", 0.1667, 0.3333, 0.5465], ["N", 0.3333, 0.6667, 0.5465], ["N", 0.3333, 0.1667, 0.5465], ["N", 0.5, 0.5, 0.5465], ["N", 0.6667, 0.8333, 0.5465], ["N", 0.5, 0.0, 0.5465], ["N", 0.6667, 0.3333, 0.5465], ["N", 0.8333, 0.6667, 0.5465], ["N", 0.8333, 0.1667, 0.5465], ["Ga", 0.0, 0.5, 0.5034], ["Ga", 0.1667, 0.8333, 0.5034], ["Ga", 0.0, 0.0, 0.5034], ["Ga", 0.1667, 0.3333, 0.5034], ["Ga", 0.3333, 0.6667, 0.5034], ["Ga", 0.3333, 0.1667, 0.5034], ["Ga", 0.5, 0.5, 0.5034], ["Ga", 0.6667, 0.8333, 0.5034], ["Ga", 0.5, 0.0, 0.5034], ["Ga", 0.6667, 0.3333, 0.5034], ["Ga", 0.8333, 0.6667, 0.5034], ["Ga", 0.8333, 0.1667, 0.5034], ["N", 0.1667, 0.6667, 0.4893], ["N", 0.3333, 1.0, 0.4893], ["N", 0.1667, 0.1667, 0.4893], ["N", 0.3333, 0.5, 0.4893], ["N", 0.5, 0.8333, 0.4893], ["N", 0.5, 0.3333, 0.4893], ["N", 0.6667, 0.6667, 0.4893], ["N", 0.8333, 1.0, 0.4893], ["N", 0.6667, 0.1667, 0.4893], ["N", 0.8333, 0.5, 0.4893], ["N", 0.0, 0.8333, 0.4893], ["N", 1.0, 0.3333, 0.4893], ["Ga", 0.1667, 0.6667, 0.4462], ["Ga", 0.3333, 1.0, 0.4462], ["Ga", 0.1667, 0.1667, 0.4462], ["Ga", 0.3333, 0.5, 0.4462], ["Ga", 0.5, 0.8333, 0.4462], ["Ga", 0.5, 0.3333, 0.4462], ["Ga", 0.6667, 0.6667, 0.4462], ["Ga", 0.8333, 1.0, 0.4462], ["Ga", 0.6667, 0.1667, 0.4462], ["Ga", 0.8333, 0.5, 0.4462], ["Ga", 0.0, 0.8333, 0.4462], ["Ga", 1.0, 0.3333, 0.4462], ["N", 0.0, 0.5, 0.4322], ["N", 0.1667, 0.8333, 0.4322], ["N", 0.0, 0.0, 0.4322], ["N", 0.1667, 0.3333, 0.4322], ["N", 0.3333, 0.6667, 0.4322], ["N", 0.3333, 0.1667, 0.4322], ["N", 0.5, 0.5, 0.4322], ["N", 0.6667, 0.8333, 0.4322], ["N", 0.5, 0.0, 0.4322], ["N", 0.6667, 0.3333, 0.4322], ["N", 0.8333, 0.6667, 0.4322], ["N", 0.8333, 0.1667, 0.4322], ["Ga", 0.0, 0.5, 0.3891], ["Ga", 0.1667, 0.8333, 0.3891], ["Ga", 0.0, 0.0, 0.3891], ["Ga", 0.1667, 0.3333, 0.3891], ["Ga", 0.3333, 0.6667, 0.3891], ["Ga", 0.3333, 0.1667, 0.3891], ["Ga", 0.5, 0.5, 0.3891], ["Ga", 0.6667, 0.8333, 0.3891], ["Ga", 0.5, 0.0, 0.3891], ["Ga", 0.6667, 0.3333, 0.3891], ["Ga", 0.8333, 0.6667, 0.3891], ["Ga", 0.8333, 0.1667, 0.3891], ["N", 0.1667, 0.6667, 0.375], ["N", 0.3333, 1.0, 0.375], ["N", 0.1667, 0.1667, 0.375], ["N", 0.3333, 0.5, 0.375], ["N", 0.5, 0.8333, 0.375], ["N", 0.5, 0.3333, 0.375], ["N", 0.6667, 0.6667, 0.375], ["N", 0.8333, 1.0, 0.375], ["N", 0.6667, 0.1667, 0.375], ["N", 0.8333, 0.5, 0.375], ["N", 0.0, 0.8333, 0.375], ["N", 1.0, 0.3333, 0.375], ["H", 0.3333, 1.0, 0.3525], ["H", 0.1667, 0.1667, 0.3525], ["H", 0.3333, 0.5, 0.3525], ["H", 0.5, 0.8333, 0.3525], ["H", 0.6667, 0.6667, 0.3525], ["H", 0.6667, 0.1667, 0.3525], ["H", 0.8333, 0.5, 0.3525], ["H", 0.0, 0.8333, 0.3525], ["H", 1.0, 0.3333, 0.3525], ["Ga", 0.0024, 0.5036, 0.0087], ["Ga", 0.1746, 0.8401, 0.998], ["Ga", 0.0012, 0.007, 0.9996], ["Ga", 0.1729, 0.333, 0.0015], ["Ga", 0.3322, 0.6617, 0.9988], ["Ga", 0.3369, 0.1661, 0.0013], ["Ga", 0.5074, 0.503, 0.9982], ["Ga", 0.6755, 0.842, 0.9978], ["Ga", 0.5016, 0.9956, 0.9987], ["Ga", 0.6651, 0.3299, 0.9978], ["Ga", 0.8401, 0.6734, 0.9983], ["Ga", 0.8386, 0.1743, 0.9985], ["N", 0.1703, 0.6712, 0.0143], ["N", 0.3397, 0.0016, 0.0145], ["N", 0.1701, 0.1665, 0.0149], ["N", 0.3403, 0.5004, 0.014], ["N", 0.5015, 0.8291, 0.0131], ["N", 0.5051, 0.337, 0.0139], ["N", 0.6721, 0.6714, 0.0122], ["N", 0.836, 0.0075, 0.0143], ["N", 0.6688, 0.1673, 0.013], ["N", 0.832, 0.5003, 0.0131], ["N", 0.0047, 0.8386, 0.0132], ["N", 0.0069, 0.3378, 0.0148], ["Ga", 0.1699, 0.6702, 0.0577], ["Ga", 0.3345, 0.0002, 0.0569], ["Ga", 0.1668, 0.1657, 0.0574], ["Ga", 0.3352, 0.5005, 0.0568], ["Ga", 0.5008, 0.8331, 0.0562], ["Ga", 0.5006, 0.3343, 0.0567], ["Ga", 0.6669, 0.6676, 0.056], ["Ga", 0.8333, 0.0005, 0.0568], ["Ga", 0.6664, 0.1663, 0.0562], ["Ga", 0.8301, 0.4999, 0.0574], ["Ga", 0.001, 0.8345, 0.0562], ["Ga", 0.0005, 0.3314, 0.0581], ["N", 0.0, 0.5, 0.0713], ["N", 0.1667, 0.8333, 0.0713], ["N", 0.0, 0.0, 0.0713], ["N", 0.1667, 0.3333, 0.0713], ["N", 0.3333, 0.6667, 0.0713], ["N", 0.3333, 0.1667, 0.0713], ["N", 0.5, 0.5, 0.0713], ["N", 0.6667, 0.8333, 0.0713], ["N", 0.5, 0.0, 0.0713], ["N", 0.6667, 0.3333, 0.0713], ["N", 0.8333, 0.6667, 0.0713], ["N", 0.8333, 0.1667, 0.0713], ["Ga", 0.0, 0.5, 0.1144], ["Ga", 0.1667, 0.8333, 0.1144], ["Ga", 0.0, 0.0, 0.1144], ["Ga", 0.1667, 0.3333, 0.1144], ["Ga", 0.3333, 0.6667, 0.1144], ["Ga", 0.3333, 0.1667, 0.1144], ["Ga", 0.5, 0.5, 0.1144], ["Ga", 0.6667, 0.8333, 0.1144], ["Ga", 0.5, 0.0, 0.1144], ["Ga", 0.6667, 0.3333, 0.1144], ["Ga", 0.8333, 0.6667, 0.1144], ["Ga", 0.8333, 0.1667, 0.1144], ["N", 0.1667, 0.6667, 0.1285], ["N", 0.3333, 1.0, 0.1285], ["N", 0.1667, 0.1667, 0.1285], ["N", 0.3333, 0.5, 0.1285], ["N", 0.5, 0.8333, 0.1285], ["N", 0.5, 0.3333, 0.1285], ["N", 0.6667, 0.6667, 0.1285], ["N", 0.8333, 1.0, 0.1285], ["N", 0.6667, 0.1667, 0.1285], ["N", 0.8333, 0.5, 0.1285], ["N", 0.0, 0.8333, 0.1285], ["N", 1.0, 0.3333, 0.1285], ["Ga", 0.1667, 0.6667, 0.1716], ["Ga", 0.3333, 1.0, 0.1716], ["Ga", 0.1667, 0.1667, 0.1716], ["Ga", 0.3333, 0.5, 0.1716], ["Ga", 0.5, 0.8333, 0.1716], ["Ga", 0.5, 0.3333, 0.1716], ["Ga", 0.6667, 0.6667, 0.1716], ["Ga", 0.8333, 1.0, 0.1716], ["Ga", 0.6667, 0.1667, 0.1716], ["Ga", 0.8333, 0.5, 0.1716], ["Ga", 0.0, 0.8333, 0.1716], ["Ga", 1.0, 0.3333, 0.1716], ["N", 0.0, 0.5, 0.1857], ["N", 0.1667, 0.8333, 0.1857], ["N", 0.0, 0.0, 0.1857], ["N", 0.1667, 0.3333, 0.1857], ["N", 0.3333, 0.6667, 0.1857], ["N", 0.3333, 0.1667, 0.1857], ["N", 0.5, 0.5, 0.1857], ["N", 0.6667, 0.8333, 0.1857], ["N", 0.5, 0.0, 0.1857], ["N", 0.6667, 0.3333, 0.1857], ["N", 0.8333, 0.6667, 0.1857], ["N", 0.8333, 0.1667, 0.1857], ["Ga", 0.0, 0.5, 0.2288], ["Ga", 0.1667, 0.8333, 0.2288], ["Ga", 0.0, 0.0, 0.2288], ["Ga", 0.1667, 0.3333, 0.2288], ["Ga", 0.3333, 0.6667, 0.2288], ["Ga", 0.3333, 0.1667, 0.2288], ["Ga", 0.5, 0.5, 0.2288], ["Ga", 0.6667, 0.8333, 0.2288], ["Ga", 0.5, 0.0, 0.2288], ["Ga", 0.6667, 0.3333, 0.2288], ["Ga", 0.8333, 0.6667, 0.2288], ["Ga", 0.8333, 0.1667, 0.2288], ["N", 0.1667, 0.6667, 0.2428], ["N", 0.3333, 1.0, 0.2428], ["N", 0.1667, 0.1667, 0.2428], ["N", 0.3333, 0.5, 0.2428], ["N", 0.5, 0.8333, 0.2428], ["N", 0.5, 0.3333, 0.2428], ["N", 0.6667, 0.6667, 0.2428], ["N", 0.8333, 1.0, 0.2428], ["N", 0.6667, 0.1667, 0.2428], ["N", 0.8333, 0.5, 0.2428], ["N", 0.0, 0.8333, 0.2428], ["N", 1.0, 0.3333, 0.2428], ["H", 0.3333, 1.0, 0.2653], ["H", 0.1667, 0.1667, 0.2653], ["H", 0.3333, 0.5, 0.2653], ["H", 0.5, 0.8333, 0.2653], ["H", 0.6667, 0.6667, 0.2653], ["H", 0.6667, 0.1667, 0.2653], ["H", 0.8333, 0.5, 0.2653], ["H", 0.0, 0.8333, 0.2653], ["H", 1.0, 0.3333, 0.2653], ["O", 0.4593, 0.9377, 0.6576], ["O", 0.8409, 0.2207, 0.8239], ["O", 0.7101, 0.9203, 0.7121], ["Zr", 0.9735, 0.6826, 0.6832], ["O", 0.5503, 0.6859, 0.8921], ["O", 0.6962, 0.854, 0.6559], ["O", 0.3649, 0.8438, 0.7181], ["O", 0.347, 0.1761, 0.9608], ["O", 0.6485, 0.3301, 0.6587], ["O", 0.3031, 0.6302, 0.9593], ["Zr", 0.369, 0.5528, 0.8699], ["Zr", 0.3596, 0.9897, 0.6876], ["O", 0.8756, 0.4691, 0.793], ["O", 0.2013, 0.2934, 0.7314], ["Zr", 0.4062, 0.9095, 0.827], ["O", 0.0807, 0.8255, 0.8866], ["Nd", 0.4141, 0.4689, 0.7447], ["Nd", 0.5678, 0.9866, 0.749], ["O", 0.3202, 0.1304, 0.6609], ["O", 0.9384, 0.9895, 0.9007], ["O", 0.1525, 0.8247, 0.6619], ["O", 0.5071, 0.5425, 0.6558], ["Nd", 0.7822, 0.602, 0.8123], ["O", 0.6263, 0.3075, 0.8924], ["Zr", 0.1328, 0.4829, 0.6843], ["Zr", 0.6028, 0.4759, 0.6823], ["O", 0.9777, 0.513, 0.8479], ["O", 0.9642, 0.0354, 0.84], ["O", 0.8207, 0.6498, 0.7598], ["Zr", 0.8513, 0.0626, 0.9315], ["O", 0.875, 0.2186, 0.9594], ["O", 0.4766, 0.0559, 0.8578], ["Zr", 0.8729, 0.054, 0.8016], ["O", 0.348, 0.2133, 0.9031], ["O", 0.7968, 0.1297, 0.7674], ["Zr", 0.7549, 0.7802, 0.7381], ["O", 0.7222, 0.3117, 0.7514], ["O", 0.6773, 0.8915, 0.8159], ["Zr", 0.0017, 0.2384, 0.7439], ["O", 0.7893, 0.4808, 0.705], ["Nd", 0.4917, 0.7895, 0.9312], ["O", 0.2307, 0.0327, 0.7156], ["Zr", 0.4994, 0.7059, 0.7974], ["O", 0.695, 0.8725, 0.9576], ["Zr", 0.0626, 0.9051, 0.8445], ["O", 0.3867, 0.8169, 0.7817], ["Nd", 0.8227, 0.309, 0.8718], ["O", 0.0966, 0.7003, 0.7636], ["O", 0.9942, 0.0949, 0.7118], ["Zr", 0.8965, 0.5103, 0.748], ["O", 0.432, 0.4136, 0.8586], ["O", 0.0736, 0.61, 0.7113], ["Nd", 0.0284, 0.8692, 0.9332], ["O", 0.6567, 0.3252, 0.9567], ["O", 0.5269, 0.0756, 0.7954], ["Zr", 0.461, 0.2452, 0.8593], ["O", 0.0137, 0.0273, 0.6586], ["O", 0.0542, 0.2277, 0.7871], ["O", 0.2075, 0.8115, 0.8396], ["O", 0.5704, 0.7648, 0.755], ["Zr", 0.2031, 0.1794, 0.6937], ["Nd", 0.1039, 0.4518, 0.9313], ["Nd", 0.4888, 0.1322, 0.9291], ["O", 0.8858, 0.9356, 0.7667], ["O", 0.5001, 0.978, 0.9586], ["O", 0.1869, 0.8516, 0.9586], ["O", 0.302, 0.5674, 0.7152], ["O", 0.3043, 0.5547, 0.7787], ["O", 0.2475, 0.1055, 0.8475], ["Nd", 0.0759, 0.439, 0.8079], ["O", 0.2694, 0.4148, 0.9061], ["Nd", 0.7263, 0.5033, 0.9256], ["O", 0.5628, 0.1187, 0.7056], ["Nd", 0.4933, 0.7421, 0.6847], ["O", 0.051, 0.4429, 0.7551], ["O", 0.2535, 0.6425, 0.8949], ["Zr", 0.2454, 0.6681, 0.7485], ["O", 0.2852, 0.6252, 0.6574], ["O", 0.9881, 0.0217, 0.9596], ["O", 0.8544, 0.674, 0.9578], ["O", 0.5663, 0.5717, 0.7939], ["Nd", 0.0714, 0.8886, 0.756], ["Nd", 0.135, 0.2134, 0.873], ["O", 0.9615, 0.251, 0.9012], ["O", 0.6365, 0.3369, 0.8288], ["Zr", 0.339, 0.3327, 0.9382], ["Zr", 0.7451, 0.2789, 0.6913], ["O", 0.7999, 0.1625, 0.6591], ["O", 0.8456, 0.746, 0.8534], ["O", 0.4262, 0.3381, 0.7028], ["O", 0.1604, 0.3265, 0.6633], ["O", 0.9878, 0.5041, 0.6587], ["O", 0.9291, 0.7956, 0.7125], ["O", 0.4191, 0.7246, 0.8387], ["O", 0.183, 0.4159, 0.8489], ["O", 0.1818, 0.3258, 0.9611], ["Zr", 0.7116, 0.2569, 0.7957], ["Zr", 0.8484, 0.0236, 0.6786], ["O", 0.513, 0.4904, 0.9559], ["O", 0.605, 0.6168, 0.7124], ["O", 0.8067, 0.6353, 0.6573], ["O", 0.6805, 0.9955, 0.9049], ["Zr", 0.1006, 0.6613, 0.8757], ["Nd", 0.7404, 0.8724, 0.8675], ["O", 0.9456, 0.5223, 0.9073], ["O", 0.9331, 0.3094, 0.7066], ["O", 0.0134, 0.8362, 0.8051]]}, "definitions": "The barrier for holes is the channel's valence edge less the insulator's, and that for electrons is the insulator's conduction edge less the channel's. By our own rule, the glass's valence edge passes over one filled level for every 20 anions, which in oxides usually puts it 0.2 to 0.7 eV under the highest, and with nitrogen can put it further. Its conduction edge passes over up to as many empty levels that are spread over fewer than ten atoms.", "run_times": ["r²SCAN and HSE06 on the channel's crystal in our DFT code (4 atoms): 11 s on 16 vCPUs (Intel Xeon).", "melt, quench and vibrations of the glass with PET-MAD, 6 runs (98 atoms): 2,039 to 2,282 s each on 4 vCPUs (AMD EPYC).", "r²SCAN relaxation of the glass in our DFT code, 6 runs (98 atoms): 210 to 508 s each on 16 vCPUs (AMD EPYC, Intel Xeon).", "levels of the glass in our DFT code, once with HSE06 and twice with dielectric-dependent PBE0, 6 runs (98 atoms): 217 to 545 s each on 16 vCPUs (AMD EPYC, Intel Xeon).", "melt and quench of the insulator on the channel with PET-MAD, 10 runs (275 atoms): 1,244 to 3,643 s each on 16 vCPUs (AMD EPYC).", "r²SCAN relaxation of the stack in our DFT code, 10 runs (365 atoms): 394 to 946 s each on 16 vCPUs (AMD EPYC, Intel Xeon)."]}